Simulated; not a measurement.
{"formula": "CH4NaO7P2Sm", "space_group": "P2_1/c", "property": "electric field gradients and quadrupole couplings", "method": {"name": "r²SCAN+rVV10", "program": "our DFT code", "known_error": "In our tests on 74 crystals, 83 quadrupole couplings of various elements lay typically 10% from the measured ones, and within 25% four times in five, though small ones can be far off."}, "notes": ["The gradients are for atoms at rest. Vzz is the tensor's principal value of largest size. A coupling is the size of eQVzz/h, for the isotope's tabulated quadrupole moment Q (Stone, IAEA, INDC(NDS)-0833, 2021). A site's number counts its element's sites in the structure's order.", "Our tests had no ²H. Where water or a CH₃, NH₃ or NH₄ group turns, a measured coupling is an average, and can be far smaller.", "Any hyperfine field from the 4f moments of Sm is left out.", "The remaining notes are on the crystal's structure and ground state.", "Sm is calculated as trivalent, with its 4f electrons held in the core, so their moment and levels are left out. Its PAW file is pslibrary's, regenerated with an added f projector that was set by agreement with VASP.", "Sm's empty 4f level may really lie below the conduction band, and narrow the gap.", "The gap in r²SCAN+rVV10 is usually too narrow, unless a real 4f level lies inside it."], "caution": "Some of these results are doubtful; see the notes after them.", "values": {"sites": {"Na": {"Vzz_1e21_V_per_m2": 0.87, "asymmetry": 0.85, "Vzz_axis": "at 56° to its shortest bond (to O)", "isotope": "23Na", "quadrupole_coupling_size_MHz": 2.19, "highest_NQR_line_MHz": 1.22}, "Sm": {"Vzz_1e21_V_per_m2": null}, "H1": {"Vzz_1e21_V_per_m2": 4.11, "asymmetry": 0.07, "isotope": "2H", "quadrupole_coupling_size_MHz": 0.284, "highest_NQR_line_MHz": 0.218}, "H2": {"Vzz_1e21_V_per_m2": 3.32, "asymmetry": 0.11, "isotope": "2H", "quadrupole_coupling_size_MHz": 0.23, "highest_NQR_line_MHz": 0.178}, "H3": {"Vzz_1e21_V_per_m2": 2.71, "asymmetry": 0.02, "isotope": "2H", "quadrupole_coupling_size_MHz": 0.187, "highest_NQR_line_MHz": 0.141}, "H4": {"Vzz_1e21_V_per_m2": 2.76, "asymmetry": 0.01, "isotope": "2H", "quadrupole_coupling_size_MHz": 0.191, "highest_NQR_line_MHz": 0.143}, "C": {"Vzz_1e21_V_per_m2": 0.19, "asymmetry": 0.49}, "P1": {"Vzz_1e21_V_per_m2": 1.94, "asymmetry": 0.31}, "P2": {"Vzz_1e21_V_per_m2": -0.88, "asymmetry": 0.59}, "O1": {"Vzz_1e21_V_per_m2": 7.8, "asymmetry": 0.28, "isotope": "17O", "quadrupole_coupling_size_MHz": 4.83, "highest_NQR_line_MHz": 1.43}, "O2": {"Vzz_1e21_V_per_m2": -12.5, "asymmetry": 0.92, "isotope": "17O", "quadrupole_coupling_size_MHz": 7.76, "highest_NQR_line_MHz": 2.08}, "O3": {"Vzz_1e21_V_per_m2": 7.02, "asymmetry": 0.11, "isotope": "17O", "quadrupole_coupling_size_MHz": 4.35, "highest_NQR_line_MHz": 1.3}, "O4": {"Vzz_1e21_V_per_m2": 7.49, "asymmetry": 0.36, "isotope": "17O", "quadrupole_coupling_size_MHz": 4.64, "highest_NQR_line_MHz": 1.36}, "O5": {"Vzz_1e21_V_per_m2": 7.87, "asymmetry": 0.27, "isotope": "17O", "quadrupole_coupling_size_MHz": 4.87, "highest_NQR_line_MHz": 1.44}, "O6": {"Vzz_1e21_V_per_m2": 8.24, "asymmetry": 0.33, "isotope": "17O", "quadrupole_coupling_size_MHz": 5.1, "highest_NQR_line_MHz": 1.5}, "O7": {"Vzz_1e21_V_per_m2": 7.95, "asymmetry": 0.22, "isotope": "17O", "quadrupole_coupling_size_MHz": 4.92, "highest_NQR_line_MHz": 1.46}}}, "structure": {"cell": {"a": 6.662, "b": 14.883, "c": 6.66, "beta": 90.45}, "sites": [["Na", "4e", 0.1905, 0.0307, 0.135], ["Sm", "4e", 0.3258, 0.5969, 0.1052], ["H", "4e", -0.0032, 0.1955, 0.2498], ["H", "4e", 0.1443, 0.7095, 0.4353], ["H", "4e", 0.1843, 0.2074, 0.8935], ["H", "4e", 0.317, 0.2462, 0.6813], ["C", "4e", 0.291, 0.1879, 0.7772], ["P", "4e", 0.175, 0.0998, 0.6326], ["P", "4e", 0.4702, 0.6598, 0.6066], ["O", "4e", 0.0083, 0.6391, 0.9702], ["O", "4e", 0.0707, 0.6637, 0.3579], ["O", "4e", 0.1319, 0.0208, 0.7744], ["O", "4e", 0.3253, 0.0631, 0.4759], ["O", "4e", 0.3587, 0.598, 0.749], ["O", "4e", 0.3621, 0.7494, 0.5711], ["O", "4e", 0.4873, 0.113, 0.0937]], "relaxed_in": "r²SCAN+rVV10", "starting_structure": "a measured one from the Crystallography Open Database"}, "ground_state": {"method": "r²SCAN+rVV10", "program": "our DFT code", "energy_above_hull_meV_per_atom": 59, "magnetic_order_without_4f_moments": "none"}, "notes_on_the_results": {"notes": ["In 10²¹ V/m², Vzz comes out as −5.25 (asymmetry 0.72) at Sm. That isn't given as a value, since the 4f electrons are frozen as a round shell, which leaves out their own gradient.", "Where the asymmetry is near 1, Vzz's sign and axis say little."]}, "run_times": {"this_property": ["Our DFT code, r²SCAN+rVV10 single point with electric field gradients (64 atoms, 64 k-points): 39 s on 16 vCPUs (AMD EPYC)."]}}